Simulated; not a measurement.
{"film": "WSi2", "face": "tetragonal WSi₂(112)", "precursor": "W((CH3)3CN)2(N(CH3)2)2", "co_reactants": ["SiHCl3", "H2"], "about": "A calculated cycle of thermal atomic layer deposition (ALD), in growth on one face of the film itself, so it says nothing of nucleation on another material. Its values are calculated, and use a measurement only where they say so. The precursor and the process may never have been tried, and volatility wasn't calculated. * marks an adsorbed species, (g) a gas and (s) a solid. Formulas show which atoms are joined, and no multiple bonds.", "caveat": "In rev-vdW-DF2's tests of this slab with Cl, CO and an adatom, a finer k-mesh than the energies' moved an energy of adsorption by up to 0.005 eV (0.3%), a wider cell (where the site was the same) by 0.04 eV (2.4%), and more held layers by 0.09 eV (5.5%), where the percentages are of those energies' mean size. Its outer atoms shift off their symmetric places, in patterns that lie within 0.02 eV a cell of one another. The film is taken to be this form of the crystal, though it may grow in another, or be amorphous.", "series": ["Thermal ALD on tetragonal WSi₂(112) with SiHCl3 and then H2, in which the metal's precursor changes", "Thermal ALD on tetragonal WSi₂(112) from W((CH3)3CN)2(N(CH3)2)2, in which the co-reactant changes", "Thermal ALD from W((CH3)3CN)2(N(CH3)2)2 and SiHCl3 and then H2, in which the film or its face changes"], "conditions": "W((CH3)3CN)2(N(CH3)2)2 at 10 Pa for 2 s, then SiHCl3 at 100 Pa for 10 s, then H2 at 100 Pa for 10 s, each followed by 5 s in vacuum.", "method": {"slab": "The slab was cut from the crystal at rev-vdW-DF2's lattice (a = 3.226, c = 7.858 Å), and is 8.4 Å thick, with its lowest 57% of atoms held and Si outermost. In rev-vdW-DF2 it had the lowest surface energy of 19 endings of 9 low-index faces that aren't polar, each in its smallest cell, at chemical potentials midway between those of the film's equilibria with its two neighbouring solids.", "dft": "Plane-wave PAW DFT in our DFT code. Each adsorbed fragment and each step was calculated alone on a slab about 11 to 14 Å wide. Learned potentials proposed poses and paths, and rev-vdW-DF2 gave the structures and the adsorbates' harmonic vibrations. r²SCAN+rVV10, optB88-vdW and RPBE are single points on those. optB88-vdW is close kin to rev-vdW-DF2, so their agreement shows little. RPBE has no dispersion, and can leave a molecule unbound on those structures, which acts as a false barrier to its landing, so its kinetics means little for bulky precursors.", "network": "The steps were listed by rule: the loss of each ligand, the scissions of small fragments, chosen transfers of H and of ligands, and the ways to volatile products. A step outside that list may be faster. A metal complex or silane that any of our cycles doses is taken only in the pose in which it lands, even where a step makes it on the face. Some have a form that is lower by 0.2 to about 2 eV, so such a step can be far too slow. A larger ligand breaks down only by the one or two routes that a rough search with the learned potential PET-MAD found easiest, and takes H in one order. That choice matters: for one Ru precursor, adding other cycles' carbon fragments cut the growth 7 to 600 times, and the precursor's own deposition thousands of times.", "rates": "Harmonic transition-state theory, on the adsorbates' own modes less a saddle's lowest, with those under 50 cm⁻¹ raised to that, and ideal gases with their full entropy. There's no tunnelling, and equivalent paths count once. Diffusion and a molecule's landing in its adsorbed state are assumed to have no barrier. An atom joins or leaves a solid, with no barrier, as a bare adatom. On a flat face a lone one usually lies well above the solid, so the last ligand may leave more easily at a real step or island. A metal atom can also do so with one of the face's O, as at a kink, and in a further run with one halogen. Either can give etching, which may or may not be real. Where DFT's layers of a compound film's own elements, or of Al or Zn, gather into islands, atoms also pass straight between those and the solids, which can speed etching as well as growth, though a step's values are a lone adatom's. Other atoms first have to leave theirs.", "simulation": "Our own mean-field rate equations, with 15 sites a nm² and nothing fitted to measurements, ran from the clean face for up to 100 cycles. Residues can go on building up for thousands, so even a growth that isn't marked as still changing may later fall, or stop. By-products never return, one with a metal, Si or B but no C or H leaves no faster than its vapour pressure in that functional allows (where it isn't also a reactant, and the calculated solids and 100 Pa of O2 can make it up; RPBE's is often many powers of ten above the others', and can give false etching), and the face keeps its structure. In a cycle, residues stay on top and block the face, and a solid that their chemical potentials favour is only noted. The precursor was also run by itself, on the steps that all its cycles on this face share, and once more with its metal's carbides, nitrides, oxides and phosphides free to grow and one atomic layer of the film within reach. Any carbon of its own can also become graphite, with no barrier, in a third such run, and in no other. In those three its own O, and its N except on a nitride, are crowded as its other fragments are. No other solid has a surface of its own, so the model can miss the growth of an oxide that ends a real window. The cycles ended sooner only where they repeated exactly, or were very slow to integrate. Any others are marked as still changing if their deposit varied by over 5% plus 0.005 atoms a nm² in the last 30, unless they swing. A swing's mean can depend on the time steps. The metal and each calculated compound of the film's two elements can grow, with no barrier to nucleation or to mixing, though a bare metal atom reaches a compound only through its pure solid, and one atomic layer of the earlier film can react in each cycle, or in the whole of a reactant's run by itself. Many windows rest on that depth. Si or B that nothing takes up stays adsorbed, so its dose limits itself by assumption. Bare foreign adatoms that are under 1e-20 a site name no solid, unless the face also holds islands of them, or bare carbon chains.", "crowding": "A fragment's binding weakens as in DFT's layers of it, or of one with the same two or more atoms other than H, and steeply beyond the densest, which a small cell can make too sharp for a large ligand. Any other, and NH3, is raised by the layer's spreading pressure times its van der Waals footprint, and if it's volatile by at most its binding. Any attraction in DFT's layers is left out, unless single atoms gather into islands. A gas with a calculated vapour pressure counts as volatile above 1e-4 Pa, a sharp switch that can itself start or stop the growth. Only this cycle's own layers lend their curves, so another cycle on this face may crowd the same fragment differently. A molecule that may lie on top of the layer takes almost no room, so one that evaporates slowly can pile up past a layer. A metal complex's saddle is raised as its reactants are, and any other by the mean of its two sides. There are no hydrogen bonds between unlike species, so NH3 and H2O are hindered too much. In 5678 of our rev-vdW-DF2 calculations of a fragment or a saddle in a layer of another, made after this rule was chosen, the mean rise was 0.52 eV, and 0.80 eV by this rule, whose mean error was 0.50 eV (77% of the rises' mean size). 40% of those layers were of O, CO, Cl or F, and 75% on pure metals. A full layer can jam, since a step's products need their whole size in it, which can give a false lack of growth. Growth can be very sensitive to those sizes: making one residue 7% smaller cut one cycle's a hundredfold, and giving fragments that differ only in H their own sizes, in place of one, moved some onsets by over 200 K, in several functionals alike. The model also assumes that H crowds only H, that bare metal atoms crowd only each other, that a co-reactant's own O, N, halogen, Si, B, Al or Zn species crowd only each other (but for O beside a halide or oxide precursor), and that all the rest crowd each other. In DFT's layers those groups do crowd each other. The assumption stands in for a real layer's defects and for reactions on top of it, so the groups' amounts can add up to more than a real face holds. One further run has a single group. Where a layer was calculated in two cells, and its lone fragment binds more strongly in the wider one than in the narrower, that gain is left out, as is any smaller repulsion."}, "checks_against_measurements": ["This model missed our pass mark against published processes (70% of each outcome right, and temperatures within 50 K, better than guessing their median and 75% in order). So did an earlier version, whose cases guided its changes. It ran at its own doses, on flat faces, and is fitted to no case, but wasn't built blind to any. Growth counted, self-limited or not, at any temperature that the paper tried, unless one foreign solid stayed favoured. The figures are rev-vdW-DF2's. Its new cases are too few for a pass. Of 6 processes that grew the metal, it grew it in 3, but all of those are just old cases with one more dose. In 6 that grew an oxide or a nitride, it grew no metal, but nothing else either. For 7 precursors, its temperatures of decomposition were a mean 219 K from the published ones (42% of the absolute temperature; +162 K with its sign), or 120 K (23%; +40 K) if their carbon can become graphite, against 85 K for guessing their median. Many of the published ones are only upper bounds, and one is disputed. On the old cases, which are no test of the changes, it grew the metal in 19 of the 24 that did (RPBE in 4, and rev-vdW-DF2 in 2 if every adsorbate crowds every other), and wrongly in 3 of the 11 that didn't. It was off by 78 K (16%; +58 K) in 18 lowest reported temperatures of growth, against 47 K for guessing, and by 267 K (50%; +255 K) in 8 of decomposition, or 126 K (24%; +37 K) with graphite, against 86 K. Temperatures outside 50 to 650 °C count as those ends, and without graphite 9 of the 15 precursors didn't decompose below 650 °C. Most of the processes that grew the metal burn the ligands of Ru, Rh or Ir, and none confirms the model's growth from a chloride, or of a silicide or an aluminide.", "Against the tabulated enthalpies of 26 whole reactions of 12 precursors (halides, carbonyls and RuO₄), for each molecule of precursor, the mean absolute error was 1.57 eV (47% of the mean size) in rev-vdW-DF2, 1.59 (47%) in r²SCAN+rVV10, 1.94 (57%) in optB88-vdW and 1.76 (52%) in RPBE. Every one was too far uphill in every method, so the methods' spread doesn't show this error. VASP repeated three of them in all but RPBE, and was a further 0.05 to 0.36 eV uphill (2% to 13% of the error). In rev-vdW-DF2, 93 differences between them of over 0.3 eV (5.1 on average) were 15% off, and 95% had the right sign. So rev-vdW-DF2 missed our pass mark (0.5 eV and 15%). For 3 that burn two precursors' ligands, the mean absolute error was 5.53 eV (8.9% of the mean size) in rev-vdW-DF2, 4.46 (7.1%) in r²SCAN+rVV10, 5.67 (9.1%) in optB88-vdW and 4.88 (7.8%) in RPBE. So rev-vdW-DF2 missed our pass mark (the same).", "Against 15 barriers of small molecules on Ru, Rh, Ir and NiAl, derived from measurements (three are those of functionals that match molecular beams, one of them RPBE), the mean absolute error was 0.41 eV (46% of the mean size) in rev-vdW-DF2, 0.50 (55%) in r²SCAN+rVV10, 0.35 (39%) in optB88-vdW and 0.16 (18%) in RPBE. On average rev-vdW-DF2 put the 7 from the gas 0.56 eV (77%) too low, the 5 splittings on the surface 0.29 eV (31%) too low and the 3 recombinations 0.28 eV (22%) too high. In rev-vdW-DF2, 29 differences between them of over 0.2 eV (0.87 on average) were 58% off, and 86% had the right sign. So rev-vdW-DF2 missed our pass mark (0.2 eV and 25%, with differences under 50% off and 85% right in sign). RPBE met it. Trends between faces are barely tested. No measured case had a halogen, a precursor or a large ligand, or was on Mo or a silicide.", "Against 9 binding energies of H, O and small molecules on Ru, Rh and Ir, derived from measurements, the mean absolute error was 0.33 eV (29% of the mean size) in rev-vdW-DF2, 0.49 (43%) in r²SCAN+rVV10, 0.33 (29%) in optB88-vdW and 0.29 (25%) in RPBE. In rev-vdW-DF2, all of them were too strong. RPBE's error is mostly that of NH₃ and two alkanes, which it binds too weakly or not at all. In rev-vdW-DF2, 7 differences between them of over 0.2 eV (0.61 on average) were 25% off, and 100% had the right sign. So rev-vdW-DF2 missed our pass mark (0.2 eV and 25%, with differences under 50% off and 85% right in sign). Trends between faces are barely tested. No measured case had a halogen, a precursor or a large ligand, or was on Mo or a compound."], "this_network": {"fragments": 101, "steps": {"with a saddle": 146, "with no saddle on their lowest proposed path": 4, "with an estimated top": 3, "dropped, since a fragment of theirs falls apart by itself": 1, "left out for want of a value": 1}, "layers": 19, "left_out": ["W((CH3)3CN)2(N(CH3)2)2* + H* → W((CH3)3CN)2(N(CH3)2)* + HN(CH3)2*"]}, "how_steps_are_given": "Each functional's list is the reaction energy and the barrier (electronic, in eV), and log10 of the rate constant per second at 200, 300 and 400 °C. All are for the bare face, and count from reactants that lie apart, so crowding changes them. A rate is the constant times each reactant's coverage, and a landing's is for one site at its dose's pressure. The bonds and the prefactor are rev-vdW-DF2's, and the prefactor goes with the electronic barrier at 300 °C. The lists of fastest steps rank only scissions, chosen transfers and desorption, and not additions or most other reverse steps, which may be faster.", "cycle": {"simulation": "rev-vdW-DF2's at 525 °C", "outcome": "self-limited growth, with solid Si3N4 favoured", "its last cycle's balance for each W atom, to two figures, without traces but with side reactions, which an endless supply of gas can make huge": "W((CH3)3CN)2(N(CH3)2)2(g) + 32 SiHCl3(g) + 1.8 H2(g) → 0.011 W5Si3(s) + 0.93 WSi2(s) + 2 CH3C(CH2)CH3(g) + 2 CH3NCH2(g) + 30 SiCl2(g) + 0.052 HCN(g) + 0.33 N2(g) + 36 HCl(g) + 1.3 NH3(g)", "route": "One closed route along that cycle's net flows, for one unit of WSi2. Others run beside it, so its net reaction needn't be the balance.", "net": {"reaction": "W((CH3)3CN)2(N(CH3)2)2(g) + 2 SiHCl3(g) + 3 H2(g) → WSi2(s) + 2 CH3C(CH2)CH3(g) + 2 CH3NCH2(g) + 6 HCl(g) + 2 NH3(g)", "electronic energy, and free energy at 200, 300 and 400 °C with each gas at 1 bar, in eV": {"rev-vdW-DF2": [6.18, 1.55, 0.63, -0.29], "r²SCAN+rVV10": [6.5, 1.88, 0.95, 0.04], "optB88-vdW": [7.01, 2.39, 0.55], "RPBE": [4.74, 0.11, -0.81, -1.73]}, "by_other_methods": {"about": "Enthalpy at 298 K, partly from measurement. The gases and the solid's free atoms are in each method, in Gaussians, with rev-vdW-DF2's vibrations. The atoms condense by their elements' measured enthalpies of sublimation (CRC Handbook, 2000), and a compound forms from its elements in rev-vdW-DF2. It has no spin–orbit coupling, whose lowering of a heavy atom would put deposition further downhill. No rate or simulation uses it. Against the tabulated enthalpies of 12 reductions of gaseous halides and oxides by H₂, the mean absolute error was 0.46 eV (20% of the mean size) in ωB97M-V, 0.55 (23%) in ωB97M(2) and 0.35 (15%) in CCSD(T). So ωB97M-V missed our pass mark (0.5 eV and 15%). On the 26 reactions by which the slabs' methods were checked, the mean absolute error was 0.72 eV (21% of the mean size) in ωB97M-V, 0.85 (25%) in ωB97M(2) and 0.32 (9.4%) in CCSD(T). On the 3 that burn ligands, the mean absolute error was 1.68 eV (2.7% of the mean size) in ωB97M-V, 1.68 (2.7%) in ωB97M(2) and 0.32 (2.1%) in CCSD(T) (on the 1 that gave a value). No scored case had Rh or Ir.", "enthalpy_at_25_°C_eV": {"ωB97M-V": 5.28, "ωB97M(2)": 6.22}}}, "doses": [{"dose": "W((CH3)3CN)2(N(CH3)2)2", "sum": "3/7 WSi2(s) + W((CH3)3CN)2(N(CH3)2)2(g) → 2/7 W5Si3(s) + 2 CH3C(CH2)CH3(g) + 2 CH3NCH2(g) + 2 H2(g) + 2 N*", "steps": [{"step": "W((CH3)3CN)2(N(CH3)2)2(g) → W((CH3)3CN)2(N(CH3)2)2*", "rev-vdW-DF2": [-3.12, 0.0, 3.6, 3.6, 3.5], "r²SCAN+rVV10": [-3.61, 0.0, 3.6, 3.6, 3.5], "optB88-vdW": [-3.26, 0.0, 3.6, 3.6, 3.5], "RPBE": [-0.03, 0.0, -7.6, -7.3, -7.2]}, {"step": "W((CH3)3CN)2(N(CH3)2)2* → W((CH3)3CN)2(N(CH3)2)* + N(CH3)2*", "rev-vdW-DF2": [-1.16, 0.34, 9.9, 10.5, 10.9], "r²SCAN+rVV10": [-1.18, 0.41, 9.1, 9.8, 10.4], "optB88-vdW": [-1.04, 0.29, 10.4, 10.9, 11.3], "RPBE": [-1.46, 0.21, 11.2, 11.6, 11.8], "bonds_at_the_saddle": "W–N 3.56 Å", "log10_prefactor": 13.5}, {"step": "W((CH3)3CN)2(N(CH3)2)* → W((CH3)3CN)2* + N(CH3)2*", "rev-vdW-DF2": [-0.6, 0.32, 10.7, 11.2, 11.6], "r²SCAN+rVV10": [-0.65, 0.4, 9.8, 10.5, 11.0], "optB88-vdW": [-0.68, 0.31, 10.8, 11.3, 11.7], "RPBE": [-1.02, 0.16, 12.4, 12.6, 12.8], "bonds_at_the_saddle": "W–N 2.91 Å", "log10_prefactor": 14.0}, {"step": "W((CH3)3CN)2* → W(CH3C(CH2)(CH3)N)((CH3)3CN)* + H*", "rev-vdW-DF2": [-0.76, 1.51, -1.8, 0.7, 2.5], "r²SCAN+rVV10": [-0.84, 1.53, -2.1, 0.5, 2.3], "optB88-vdW": [-0.66, 1.71, -3.9, -1.0, 1.0], "RPBE": [-0.75, 1.61, -2.9, -0.2, 1.8], "bonds_at_the_saddle": "C–H 1.50 Å", "log10_prefactor": 14.0}, {"step": "W(CH3C(CH2)(CH3)N)((CH3)3CN)* → W((CH3)3CN)* + CH3C(CH2)(CH3)N*", "rev-vdW-DF2": [0.2, 1.7, -5.0, -1.9, 0.3], "r²SCAN+rVV10": [0.21, 1.74, -5.5, -2.3, 0.0], "optB88-vdW": [0.23, 1.69, -5.0, -1.8, 0.4], "RPBE": [-0.01, 1.73, -5.4, -2.2, 0.0], "bonds_at_the_saddle": "W–N 3.06 Å", "log10_prefactor": 13.0}, {"step": "W((CH3)3CN)* → W* + (CH3)3CN*", "note": "Its lowest proposed path had no saddle. Any further barrier is the height of a pose on that path over the lowest one.", "rev-vdW-DF2": [0.88, -1.9, 0.7, 2.4], "r²SCAN+rVV10": [0.94, 1.33, -1.6, 0.9, 2.6], "optB88-vdW": [0.88, 1.33, -1.6, 0.9, 2.7], "RPBE": [1.71, 2.06, -9.4, -5.6, -2.8], "log10_prefactor": 12.6}, {"step": "CH3C(CH2)(CH3)N* → CH3C(CH2)CH3* + N*", "rev-vdW-DF2": [0.11, 0.71, 7.0, 8.3, 9.1], "r²SCAN+rVV10": [0.12, 0.78, 6.3, 7.7, 8.6], "optB88-vdW": [0.07, 0.65, 7.7, 8.8, 9.6], "RPBE": [-0.02, 0.47, 9.5, 10.3, 10.9], "bonds_at_the_saddle": "C–N 2.64 Å", "log10_prefactor": 14.5}, {"step": "(CH3)3CN* → CH3C(CH3)CH3* + N*", "rev-vdW-DF2": [-0.66, -0.2, 2.4, 4.2], "r²SCAN+rVV10": [-0.71, 1.48, -0.4, 2.3, 4.1], "optB88-vdW": [-0.72, 1.38, 0.7, 3.2, 4.9], "RPBE": [-0.87, 1.05, 4.2, 6.0, 7.3], "bonds_at_the_saddle": "C–N 2.89 Å", "log10_prefactor": 15.3}, {"step": "CH3C(CH3)CH3* → CH3C(CH2)CH3* + H*", "rev-vdW-DF2": [0.25, 1.76, -5.0, -2.0, 0.2], "r²SCAN+rVV10": [0.17, 1.85, -5.9, -2.7, -0.5], "optB88-vdW": [0.28, 1.87, -6.1, -2.9, -0.6], "RPBE": [0.34, 1.98, -7.3, -3.9, -1.5], "bonds_at_the_saddle": "C–H 1.65 Å", "log10_prefactor": 13.6}, {"step": "CH3C(CH2)CH3* → CH3C(CH2)CH3(g)", "times": "2", "rev-vdW-DF2": [1.26, 1.26, 5.3, 7.4, 9.0], "r²SCAN+rVV10": [1.43, 1.43, 3.5, 6.0, 7.7], "optB88-vdW": [1.26, 1.26, 5.2, 7.4, 8.9], "RPBE": [0.29, 0.29, 13.0, 13.1, 13.1], "log10_prefactor": 18.5}, {"step": "N(CH3)2* → CH3NCH2* + H*", "times": "2", "rev-vdW-DF2": [0.25, 1.16, 1.3, 3.2, 4.6], "r²SCAN+rVV10": [0.22, 1.2, 0.9, 2.9, 4.3], "optB88-vdW": [0.2, 1.19, 1.0, 3.0, 4.3], "RPBE": [0.4, 1.34, -0.6, 1.6, 3.2], "bonds_at_the_saddle": "C–H 1.75 Å", "log10_prefactor": 13.4}, {"step": "CH3NCH2* → CH3NCH2(g)", "times": "2", "rev-vdW-DF2": [1.72, 1.72, 0.4, 3.4, 5.5], "r²SCAN+rVV10": [1.87, 1.87, -1.3, 2.0, 4.3], "optB88-vdW": [1.79, 1.79, -0.3, 2.8, 5.0], "RPBE": [0.93, 0.93, 8.8, 10.3, 11.4], "log10_prefactor": 18.5}, {"step": "2 H* → H2*", "times": "2", "rev-vdW-DF2": [1.08, 1.73, -4.5, -1.4, 0.8], "r²SCAN+rVV10": [1.31, 1.92, -6.5, -3.0, -0.6], "optB88-vdW": [1.08, 1.8, -5.2, -2.0, 0.3], "RPBE": [1.06, 1.8, -5.1, -1.9, 0.3], "bonds_at_the_saddle": "H–H 0.95 Å", "log10_prefactor": 13.8}, {"step": "H2* → H2(g)", "times": "2", "rev-vdW-DF2": [0.06, 0.06, 11.3, 11.2, 11.2], "r²SCAN+rVV10": [0.06, 0.06, 11.4, 11.3, 11.2], "optB88-vdW": [0.08, 0.08, 11.1, 11.1, 11.1], "RPBE": [-0.02, 0.0, 12.2, 12.0, 11.8], "log10_prefactor": 11.8}, {"step": "W* → W(s)", "reaction_energy_eV": {"rev-vdW-DF2": -1.45, "r²SCAN+rVV10": -1.53, "optB88-vdW": -1.44, "RPBE": -1.31}}, {"step": "5/7 WSi2(s) → 1/7 W5Si3(s) + Si*", "times": "3/5", "reaction_energy_eV": {"rev-vdW-DF2": 0.55, "r²SCAN+rVV10": 0.64, "optB88-vdW": 0.51, "RPBE": 0.54}}, {"step": "5/3 W(s) + Si* → 1/3 W5Si3(s)", "times": "3/5", "reaction_energy_eV": {"rev-vdW-DF2": -0.44, "r²SCAN+rVV10": -0.57, "optB88-vdW": -0.39, "RPBE": -0.45}}]}, {"dose": "SiHCl3", "sum": "2/7 W5Si3(s) + 2 SiHCl3(g) → 10/7 WSi2(s) + 2 HCl(g) + 4 Cl*", "steps": [{"step": "SiHCl3(g) → SiHCl3*", "times": "2", "rev-vdW-DF2": [-0.4, 0.0, 4.8, 4.8, 4.8], "r²SCAN+rVV10": [-0.41, 0.0, 4.8, 4.8, 4.8], "optB88-vdW": [-0.5, 0.0, 4.8, 4.8, 4.8], "RPBE": [0.22, 0.22, -1.1, -0.4, 0.1]}, {"step": "SiHCl3* → SiCl3* + H*", "times": "2", "rev-vdW-DF2": [-1.3, 0.46, 7.7, 8.4, 8.9], "r²SCAN+rVV10": [-1.46, 0.52, 7.0, 7.8, 8.5], "optB88-vdW": [-1.28, 0.51, 7.1, 7.9, 8.5], "RPBE": [-1.26, 0.64, 5.7, 6.8, 7.6], "bonds_at_the_saddle": "Si–H 1.60 Å", "log10_prefactor": 12.4}, {"step": "SiCl3* → SiCl2* + Cl*", "times": "2", "rev-vdW-DF2": [-0.4, 0.23, 10.1, 10.4, 10.7], "r²SCAN+rVV10": [-0.46, 0.26, 9.7, 10.2, 10.5], "optB88-vdW": [-0.33, 0.35, 8.8, 9.4, 9.8], "RPBE": [-0.19, 0.62, 5.8, 7.0, 7.8], "bonds_at_the_saddle": "Si–Cl 2.60 Å", "log10_prefactor": 12.4}, {"step": "SiCl2* → SiCl* + Cl*", "times": "2", "rev-vdW-DF2": [-0.26, 0.29, 9.4, 10.0, 10.4], "r²SCAN+rVV10": [-0.29, 0.36, 8.8, 9.4, 9.9], "optB88-vdW": [-0.25, 0.33, 9.1, 9.7, 10.1], "RPBE": [-0.37, 0.32, 9.1, 9.7, 10.1], "bonds_at_the_saddle": "Cl–Si 2.30 Å", "log10_prefactor": 12.6}, {"step": "SiCl* → Cl* + Si*", "times": "2", "rev-vdW-DF2": [-0.58, 0.32, 9.2, 9.8, 10.2], "r²SCAN+rVV10": [-0.56, 0.39, 8.5, 9.2, 9.7], "optB88-vdW": [-0.51, 0.35, 9.0, 9.6, 10.0], "RPBE": [-0.59, 0.38, 8.6, 9.3, 9.8], "bonds_at_the_saddle": "Si–Cl 2.27 Å", "log10_prefactor": 12.6}, {"step": "1/7 W5Si3(s) + Si* → 5/7 WSi2(s)", "times": "2", "reaction_energy_eV": {"rev-vdW-DF2": -0.55, "r²SCAN+rVV10": -0.64, "optB88-vdW": -0.51, "RPBE": -0.54}}, {"step": "Cl* + H* → HCl*", "times": "2", "rev-vdW-DF2": [1.84, 2.05, -8.0, -4.3, -1.7], "r²SCAN+rVV10": [2.06, 2.28, -10.4, -6.3, -3.4], "optB88-vdW": [1.88, 2.12, -8.8, -5.0, -2.3], "RPBE": [1.83, 2.1, -8.6, -4.8, -2.1], "bonds_at_the_saddle": "Cl–H 1.46 Å", "log10_prefactor": 13.7}, {"step": "HCl* → HCl(g)", "times": "2", "rev-vdW-DF2": [0.27, 0.27, 11.5, 11.9, 12.1], "r²SCAN+rVV10": [0.29, 0.29, 11.3, 11.7, 12.0], "optB88-vdW": [0.3, 0.3, 11.2, 11.6, 11.9], "RPBE": [-0.02, 0.0, 13.0, 13.1, 13.1], "log10_prefactor": 14.2}]}, {"dose": "H2", "sum": "5 H2(g) + 4 Cl* + 2 N* → 4 HCl(g) + 2 NH3(g)", "steps": [{"step": "H2(g) → H2*", "times": "5", "rev-vdW-DF2": [-0.06, 0.0, 5.8, 5.7, 5.7], "r²SCAN+rVV10": [-0.06, 0.0, 5.8, 5.7, 5.7], "optB88-vdW": [-0.08, 0.0, 5.8, 5.7, 5.7], "RPBE": [0.02, 0.02, 5.8, 5.7, 5.7]}, {"step": "H2* → 2 H*", "times": "5", "rev-vdW-DF2": [-1.08, 0.65, 3.4, 4.4, 5.1], "r²SCAN+rVV10": [-1.31, 0.6, 3.8, 4.8, 5.4], "optB88-vdW": [-1.08, 0.72, 2.7, 3.8, 4.6], "RPBE": [-1.06, 0.73, 2.5, 3.7, 4.5], "bonds_at_the_saddle": "H–H 0.95 Å", "log10_prefactor": 10.1}, {"step": "Cl* + H* → HCl*", "times": "4", "values": "as above"}, {"step": "HCl* → HCl(g)", "times": "4", "values": "as above"}, {"step": "H* + N* → NH*", "times": "2", "rev-vdW-DF2": [0.13, 1.4, -1.2, 1.3, 3.1], "r²SCAN+rVV10": [0.16, 1.52, -2.4, 0.3, 2.2], "optB88-vdW": [0.17, 1.48, -2.1, 0.6, 2.5], "RPBE": [0.17, 1.45, -1.7, 0.9, 2.7], "bonds_at_the_saddle": "N–H 1.55 Å", "log10_prefactor": 13.6}, {"step": "NH* + H* → NH2*", "times": "2", "rev-vdW-DF2": [0.08, 1.77, -4.8, -1.7, 0.6], "r²SCAN+rVV10": [0.07, 1.8, -5.1, -1.9, 0.4], "optB88-vdW": [0.11, 1.87, -5.8, -2.5, -0.1], "RPBE": [-0.16, 1.79, -5.0, -1.8, 0.5], "bonds_at_the_saddle": "N–H 1.54 Å", "log10_prefactor": 13.9}, {"step": "NH2* + H* → NH3*", "times": "2", "rev-vdW-DF2": [0.67, 1.52, -3.4, -0.7, 1.2], "r²SCAN+rVV10": [0.73, 1.65, -4.8, -1.8, 0.3], "optB88-vdW": [0.76, 1.61, -4.4, -1.5, 0.6], "RPBE": [0.68, 1.61, -4.4, -1.5, 0.5], "bonds_at_the_saddle": "N–H 1.47 Å", "log10_prefactor": 12.7}, {"step": "NH3* → NH3(g)", "times": "2", "rev-vdW-DF2": [0.97, 0.97, 6.3, 7.8, 8.9], "r²SCAN+rVV10": [1.13, 1.13, 4.5, 6.4, 7.7], "optB88-vdW": [0.94, 0.94, 6.6, 8.1, 9.2], "RPBE": [0.61, 0.61, 10.1, 11.0, 11.6], "log10_prefactor": 16.3}]}]}, "competing_reactions": {"fastest_steps_of_each_reactant_and_ligand": {"W((CH3)3CN)2(N(CH3)2)2*": [{"step": "W((CH3)3CN)2(N(CH3)2)2* → W((CH3)3CN)2(N(CH3)2)* + N(CH3)2*", "values": "as above"}, {"step": "W((CH3)3CN)2(N(CH3)2)2* → W((CH3)3CN)2(CH3NCH2)(N(CH3)2)* + H*", "rev-vdW-DF2": [-0.06, 1.73, -3.4, -0.5, 1.6], "r²SCAN+rVV10": [-0.12, 1.91, -5.3, -2.0, 0.3], "optB88-vdW": [-0.01, 1.78, -3.9, -0.9, 1.2], "RPBE": [0.02, 1.92, -5.5, -2.2, 0.1], "bonds_at_the_saddle": "C–H 1.80 Å", "log10_prefactor": 14.7}, {"step": "W((CH3)3CN)2(N(CH3)2)2* → W(CH3C(CH2)(CH3)N)((CH3)3CN)(N(CH3)2)2* + H*", "rev-vdW-DF2": [-0.57, 1.73, -3.8, -0.9, 1.2], "r²SCAN+rVV10": [-0.66, 1.73, -3.8, -0.9, 1.2], "optB88-vdW": [-0.57, 1.84, -4.9, -1.8, 0.4], "RPBE": [-0.19, 1.96, -6.3, -2.9, -0.6], "bonds_at_the_saddle": "C–H 1.52 Å", "log10_prefactor": 14.3}, {"step": "W((CH3)3CN)2(N(CH3)2)2* → W((CH3)3CN)2(N(CH3)2)2(g)", "rev-vdW-DF2": [3.12, 3.12, -8.7, -3.2, 0.7], "r²SCAN+rVV10": [3.61, 3.61, -14.0, -7.5, -3.0], "optB88-vdW": [3.26, 3.26, -10.3, -4.4, -0.4], "RPBE": [0.03, 0.03, 13.0, 13.1, 13.1], "log10_prefactor": 24.3}], "SiHCl3*": [{"step": "SiHCl3* → SiHCl3(g)", "rev-vdW-DF2": [0.4, 0.4, 12.3, 12.8, 13.1], "r²SCAN+rVV10": [0.41, 0.41, 12.1, 12.7, 13.1], "optB88-vdW": [0.5, 0.5, 11.2, 11.9, 12.4], "RPBE": [-0.22, 0.0, 13.0, 13.1, 13.1], "log10_prefactor": 16.3}, {"step": "SiHCl3* → SiCl3* + H*", "values": "as above"}, {"step": "SiHCl3* → SiHCl2* + Cl*", "rev-vdW-DF2": [-1.37, 0.53, 6.5, 7.4, 8.1], "r²SCAN+rVV10": [-1.5, 0.63, 5.4, 6.6, 7.4], "optB88-vdW": [-1.35, 0.56, 6.1, 7.1, 7.9], "RPBE": [-1.32, 0.67, 5.0, 6.2, 7.1], "bonds_at_the_saddle": "Si–Cl 2.20 Å", "log10_prefactor": 12.1}], "H2*": [{"step": "H2* → H2(g)", "values": "as above"}, {"step": "H2* → 2 H*", "values": "as above"}], "(CH3)3CN*": [{"step": "(CH3)3CN* → CH3C(CH3)CH3* + N*", "values": "as above"}, {"step": "(CH3)3CN* → CH3C(CH2)(CH3)N* + H*", "rev-vdW-DF2": [-0.52, 1.68, -3.1, -0.3, 1.8], "r²SCAN+rVV10": [-0.66, 1.56, -1.8, 0.8, 2.7], "optB88-vdW": [-0.52, 1.67, -3.0, -0.2, 1.8], "RPBE": [-0.52, 1.69, -3.1, -0.3, 1.7], "bonds_at_the_saddle": "C–H 1.95 Å", "log10_prefactor": 14.6}], "N(CH3)2*": [{"step": "N(CH3)2* → CH3NCH2* + H*", "values": "as above"}]}, "the_precursor_alone": {"about": "One dose and purge of the precursor on the clean face at 400 °C, in rev-vdW-DF2's simulation.", "gases_given_off_less_taken_up_per_nm2": {"CH3C(CH2)CH3(g)": 5.7, "CH3NCH2(g)": 5.6, "H2(g)": 5.5, "W((CH3)3CN)2(N(CH3)2)2(g)": -2.8, "HN(CH3)2(g)": 0.027, "CH3CH(CH3)CH3(g)": 0.0069, "HCN(g)": 0.0066}, "left_on_each_nm2": {"N*": 5.7, "H*": 0.27}, "one_of_its_routes": "W((CH3)3CN)2(N(CH3)2)2(g) → W(s) + 2 CH3C(CH2)CH3(g) + 2 CH3NCH2(g) + 2 H2(g) + 2 N*", "steps": [{"step": "W((CH3)3CN)2(N(CH3)2)2(g) → W((CH3)3CN)2(N(CH3)2)2*", "values": "as above"}, {"step": "W((CH3)3CN)2(N(CH3)2)2* → W((CH3)3CN)2(N(CH3)2)* + N(CH3)2*", "values": "as above"}, {"step": "W((CH3)3CN)2(N(CH3)2)* → W((CH3)3CN)2* + N(CH3)2*", "values": "as above"}, {"step": "W((CH3)3CN)2* → W(CH3C(CH2)(CH3)N)((CH3)3CN)* + H*", "values": "as above"}, {"step": "W(CH3C(CH2)(CH3)N)((CH3)3CN)* → W((CH3)3CN)* + CH3C(CH2)(CH3)N*", "values": "as above"}, {"step": "W((CH3)3CN)* → W* + (CH3)3CN*", "values": "as above"}, {"step": "CH3C(CH2)(CH3)N* → CH3C(CH2)CH3* + N*", "values": "as above"}, {"step": "(CH3)3CN* → CH3C(CH3)CH3* + N*", "values": "as above"}, {"step": "CH3C(CH3)CH3* → CH3C(CH2)CH3* + H*", "values": "as above"}, {"step": "CH3C(CH2)CH3* → CH3C(CH2)CH3(g)", "times": "2", "values": "as above"}, {"step": "N(CH3)2* → CH3NCH2* + H*", "times": "2", "values": "as above"}, {"step": "CH3NCH2* → CH3NCH2(g)", "times": "2", "values": "as above"}, {"step": "2 H* → H2*", "times": "2", "values": "as above"}, {"step": "H2* → H2(g)", "times": "2", "values": "as above"}, {"step": "W* → W(s)", "values": "as above"}]}, "by_thermodynamics": {"about": "Each reactant's most favourable overall reaction by itself or with the film, whatever its rate, among the calculated solids and this network's gases, by rev-vdW-DF2's free energy at 300 °C.", "W((CH3)3CN)2(N(CH3)2)2": {"reaction": "14/3 WSi2(s) + W((CH3)3CN)2(N(CH3)2)2(g) → Si3N4(s) + 19/3 SiC(s) + 17/3 WC(s) + 15 H2(g)", "electronic energy, and free energy at 200, 300 and 400 °C with each gas at 1 bar, in eV": {"rev-vdW-DF2": [-4.78, -15.0, -16.43, -17.9], "r²SCAN+rVV10": [-4.77, -14.98, -16.42, -17.88], "optB88-vdW": [-6.27, -16.49, -17.93, -19.39], "RPBE": [0.55, -9.67, -11.1, -12.57]}, "agreement": "The functionals agree on the sign at 300 °C, where they differ by up to 6.83 eV, or 44% of its mean size."}, "SiHCl3": {"reaction": "SiHCl3(g) → 1/4 Si(s) + 3/4 SiCl4(g) + 1/2 H2(g)", "electronic energy, and free energy at 200, 300 and 400 °C with each gas at 1 bar, in eV": {"rev-vdW-DF2": [-0.01, -0.08, -0.09, -0.1], "r²SCAN+rVV10": [0.0, -0.07, -0.08, -0.09], "optB88-vdW": [0.0, -0.06, -0.07, -0.09], "RPBE": [0.08, 0.01, 0.0, -0.01]}, "agreement": "The functionals disagree on the sign at 300 °C, where they differ by up to 0.09 eV."}, "H2": "none"}, "decomposition_in_the_gas": {"method": "Single points in Gaussian bases in our DFT code, on PBE0-D3(BJ) structures, for the single steps that a search with the learned potential OrbMol-v2 found likeliest. Saddles have transition-state theory's rates, and bonds that break without one a ceiling, from rejoining at every collision. The rates are for 10 Pa of the vapour in 100 Pa of N2, and are forward ones alone, so less is lost where the products rejoin. Surfaces, chains and routes of several steps aren't counted, and can be far faster. Against 5 measured rates of silanes' and aluminium alkyls' eliminations at high pressure, the rates were off by a mean factor of 18.1 in ωB97M-V, 19.8 in PBE0-D3(BJ) and 86.0 in r²SCAN-D4. As free-energy barriers, in ωB97M-V, 8 differences between them of over 0.2 eV (0.68 on average) were 29% off, and 100% had the right sign. So ωB97M-V missed our pass mark (tenfold, with differences under 50% off and 85% right in sign). No transition metal's rate was checked, nor the slowing at low pressure. These rates aren't in the simulation.", "W((CH3)3CN)2(N(CH3)2)2": {"fastest_at_400_°C": "W((CH3)3CN)2(N(CH3)2)2 → W((CH3)3CN)2(CH3NCH2) + HN(CH3)2", "log10 of the calculated channels' forward rate per second at 200, 300 and 400 °C": {"ωB97M-V": [-10.3, -5.3, -1.9], "PBE0-D3(BJ)": [-10.3, -5.1, -1.4], "r²SCAN-D4": [-8.5, -3.5, -0.1], "ωB97M(2)": [-10.2, -5.3, -1.8]}}, "SiHCl3": {"fastest_at_400_°C": "SiHCl3 → SiCl2 + HCl", "log10 of the calculated channels' forward rate per second at 200, 300 and 400 °C": {"ωB97M-V": [-18.0, -12.5, -8.6], "PBE0-D3(BJ)": [-16.2, -11.0, -7.4], "r²SCAN-D4": [-15.6, -10.5, -7.0], "ωB97M(2)": [-18.8, -13.1, -9.2], "CCSD(T)": [-18.4, -12.8, -8.9]}}, "H2": {"fastest_at_400_°C": "H2 → 2 H", "log10 of a ceiling on the calculated channels' forward rate per second at 200, 300 and 400 °C": {"ωB97M-V": [-39.8, -31.6, -25.8], "PBE0-D3(BJ)": [-38.0, -30.1, -24.5], "r²SCAN-D4": [-39.4, -31.3, -25.6], "ωB97M(2)": [-39.8, -31.6, -25.8], "CCSD(T)": [-40.2, -31.9, -26.1]}}}}, "simulated_growth": {"about": "Simulated every 25 °C. Growth is the metal's atoms a nm² in the last cycle, and counts from 0.15. It's unlimited, as in chemical vapour deposition, if it's over 30 or if a dose of the precursor by itself still deposits over a quarter as much after 200 to 1,900 s of it, on the shared steps, which lack any traps or routes that this cycle's add. That deposit may then still be changing, by tenfold or more. What one reactant deposits otherwise is named at about that share, and etching is a net loss of the metal. Such rates assume an endless supply of gas. Self-limited growth needn't be saturated, since the cycle may clear the residues that stop a reactant by itself. A window is where growth is self-limited, the metal's share of the deposit is within 9 at.% of the film's, the precursor doesn't go on depositing with its residues, and no foreign solid is named. One is named only if it's favoured at the end of every dose (in unlimited growth, of the precursor's), among the elements and the incomplete set of compounds, nearly all binary, that were calculated. The face also has to hold over one atom a nm² of each of its foreign elements, even if only in whole ligands, so a solid may be favoured within a window too. Of several, the one that gains most for each of its atoms is named, though another may be more stable. All four functionals put every checked deposition from a halide, a carbonyl or RuO4 too far uphill, by about half of its enthalpy's mean size, so a lack of growth, or etching, may be false even where they agree.", "doubt": "Any metal from the precursor by itself grows at this compound face's rates, though it would soon cover the face, so such growth may be false. The precursor's carbon has no sink in the model's main runs, so any that stays shuts the face, and limits the growth by assumption. A lack of deposition by the precursor alone, or a window's upper end, is therefore no sign that it's stable. In the other limit, if its carbon can also become graphite with no barrier, which may be too easy, the precursor alone first goes on depositing at 600 °C in rev-vdW-DF2. Only bare C atoms and chains become graphite, so any other fragments can jam the face, and delay that by over 100 K. Near or below the simulated amounts of N*, DFT's layers rebuild the face or react, so their saturation is unsure, and a real face may go on reacting.", "rev-vdW-DF2": {"outcomes": {"50 to 500 °C": "no growth of WSi2, with solid Si3N4 favoured", "525 to 550 °C": "self-limited growth, with solid Si3N4 favoured", "575 °C": "unlimited growth, off the film's composition, with solid Si3N4 favoured", "600 to 625 °C": "unlimited growth, off the film's composition, with solid Si3N4 favoured; the precursor by itself deposits more if its residues can form W2N", "650 °C": "unlimited growth, off the film's composition, with solid W2N favoured; the precursor by itself deposits more if its residues can form W2N"}, "°C": [100, 150, 200, 250, 300, 350, 400], "W in a cycle": [0, 0, 0, 0.011, 0, 0.006, 0.02], "Si in a cycle": [0, 0, 0, 0, 0.0085, 0.033, 0.04], "W from the precursor alone, with no sink for its carbon": [0, 0, 0, 0.0052, 0.019, 0, 0], "W from the precursor alone, if its residues can form solids, and its carbon graphite, with no barrier": [0, 0, 0, 0.0052, 0.029, 0, 0], "still_changing_in_the_last_cycle": "275 and 375 °C", "C left in broken ligands by its first dose": [0.11, 0.72, 0.8, 6.4, 6.9, 4.9, 0.027], "at_400_°C_where_the_cycles_give_no_growth": {"left_on_each_nm2": {"N*": 7.8, "Cl*": 4.3, "H*": 0.21}, "most_limiting_step": "NH* + H* → NH2*, in the dose and purge of H2. Its barrier on the bare face is 1.77 eV. Made ten times faster both ways, it raises the growth a few cycles later from 0.02 to 0.041, the most of 22 tried that pile up no residue. Over the last 20 of 200 more cycles the mean growth is 0.042 with that haste, and 0.02 without."}}, "r²SCAN+rVV10": {"outcomes": {"50 to 400 °C": "no growth of WSi2, with solid Si3N4 favoured", "425 to 525 °C": "self-limited growth, off the film's composition, with solid Si3N4 favoured", "550 °C": "self-limited growth, with solid Si3N4 favoured", "575 to 625 °C": "self-limited growth, off the film's composition, with solid Si3N4 favoured", "650 °C": "unlimited growth, off the film's composition, with solid Si3N4 favoured; the precursor by itself deposits more if its residues can form W2N"}, "°C": [100, 150, 200, 250, 300, 350, 400], "W in a cycle": [0, 0, 0, 0.0069, 0.017, 0.026, 0.099], "Si in a cycle": [0, 0, 0, 0, 0, 0.0066, 0.038], "W from the precursor alone, with no sink for its carbon": [0, 0, 0, 0, 0.029, 0.028, 0], "W from the precursor alone, if its residues can form solids, and its carbon graphite, with no barrier": [0, 0, 0, 0, 0.02, 0.0053, 0], "still_changing_in_the_last_cycle": "250 °C", "earlier_cycles_that_did_grow_where_the_last_doesn't,_if_ten_or_more": {"350 °C": 10}, "C left in broken ligands by its first dose": [0.05, 1.0, 0.81, 5.4, 6.9, 6.6, 2.4], "at_400_°C_where_the_cycles_give_no_growth": {"left_on_each_nm2": {"N*": 9.1, "Cl*": 4.8, "H*": 1.1}, "most_limiting_step": "NH* + H* → NH2*, in the dose and purge of H2. Its barrier on the bare face is 1.80 eV. Made ten times faster both ways, it raises the growth a few cycles later from 0.099 to 0.23, the most of 20 tried that pile up no residue. Over the last 20 of 200 more cycles the mean growth is 0.23 with that haste, and 0.099 without."}}, "optB88-vdW": {"outcomes": {"50 to 525 °C": "no growth of WSi2, with solid Si3N4 favoured", "550 °C": "no growth of WSi2, with solid W2N favoured", "575 °C": "unlimited growth, off the film's composition, with solid W2N favoured", "600 to 650 °C": "unlimited growth, off the film's composition, with solid W2N favoured; the precursor by itself deposits more if its residues can form W2N"}, "°C": [100, 150, 200, 250, 300, 350, 400], "W in a cycle": [0, 0, 0, 0.0071, 0.0069, 0, 0], "Si in a cycle": [0, 0, 0, 0, 0, 0, -0.03], "W from the precursor alone, with no sink for its carbon": [0, 0, 0, 0.0052, 0.023, 0.0097, 0], "W from the precursor alone, if its residues can form solids, and its carbon graphite, with no barrier": [0, 0, 0, 0.0052, 0.028, 0.025, 0], "still_changing_in_the_last_cycle": "300 and 475 °C", "where_the_film_loses_almost_only_Si,_which_can't_last": "375 to 425 °C", "C left in broken ligands by its first dose": [0.33, 0.86, 0.14, 0.25, 3.8, 6.9, 1.9], "at_400_°C_where_the_cycles_give_no_growth": {"left_on_each_nm2": {"N*": 8.7, "Cl*": 4.7, "H*": 0.49}, "most_limiting_step": "None was found within a few cycles, but making NH2* + H* → NH3* ten times faster both ways helps later. Over the last 20 of 200 more cycles the mean growth is 0.0032 with that haste, and 0.0018 without. No other step was followed so long."}}, "RPBE": {"outcomes": {"50 to 650 °C": "no growth of WSi2"}, "°C": [100, 150, 200, 250, 300, 350, 400], "W in a cycle": [0, 0, 0, 0, 0, 0, 0], "Si in a cycle": [0, 0, 0, 0, 0, 0, 0], "W from the precursor alone, with no sink for its carbon": [0, 0, 0, 0, 0, 0, 0], "W from the precursor alone, if its residues can form solids, and its carbon graphite, with no barrier": [0, 0, 0, 0, 0, 0, 0], "where_the_film_loses_almost_only_Si,_which_can't_last": "650 °C", "C left in broken ligands by its first dose": [0, 0, 0, 0, 0, 0, 0], "at_400_°C_where_the_cycles_give_no_growth": {"left_on_each_nm2": {"H*": 0.42, "Cl*": 0.12, "Si*": 0.074}, "most_limiting_step": "None was confirmed. Making Cl* + H* → HCl* ten times faster both ways raises the growth a few cycles later from 2.1e-07 to 8.4e-07, the most of 23 tried that pile up no residue, but that gain fades. Over the last 20 of 200 more cycles the mean growth is 1e-07 with that haste, and 1.3e-07 without. No other step was followed so long."}}, "rev-vdW-DF2, if every adsorbate crowds every other": {"50 to 550 °C": "no growth of WSi2, with solid Si3N4 favoured", "575 °C": "unlimited growth, off the film's composition, with solid Si3N4 favoured", "600 to 650 °C": "unlimited growth, off the film's composition, with solid Si3N4 favoured; the precursor by itself deposits more if its residues can form W2N"}, "rev-vdW-DF2, if a metal atom can join or leave the film with one halogen, as at a kink": {"50 to 500 °C": "no growth of WSi2, with solid Si3N4 favoured", "525 to 550 °C": "self-limited growth, with solid Si3N4 favoured", "575 °C": "unlimited growth, off the film's composition, with solid Si3N4 favoured", "600 to 625 °C": "unlimited growth, off the film's composition, with solid Si3N4 favoured; the precursor by itself deposits more if its residues can form W2N", "650 °C": "unlimited growth, off the film's composition, with solid W2N favoured; the precursor by itself deposits more if its residues can form W2N"}}, "one_simulated_cycle": {"about": "Cycle 14 of rev-vdW-DF2's simulation at 525 °C, on each nm². Only the largest amounts are given.", "doses": [{"dose": "W((CH3)3CN)2(N(CH3)2)2", "gases_given_off_less_taken_up": {"H2(g)": 0.33, "CH3C(CH2)CH3(g)": 0.33, "CH3NCH2(g)": 0.32, "W((CH3)3CN)2(N(CH3)2)2(g)": -0.16, "N2(g)": 0.021, "HCl(g)": 0.011, "HCN(g)": 0.0085}, "left_after_its_purge": {"N*": 7.4, "Cl*": 0.32, "Si*": 0.05}, "change_in_solids": {"W(s)": 0.055, "WSi2(s)": -0.042, "W5Si3(s)": 0.03}}, {"dose": "SiHCl3", "gases_given_off_less_taken_up": {"SiHCl3(g)": -5.2, "SiCl2(g)": 4.9, "HCl(g)": 1.9, "H2(g)": 1.6, "N2(g)": 0.03}, "left_after_its_purge": {"N*": 7.3, "Cl*": 4.2}, "change_in_solids": {"WSi2(s)": 0.23, "W(s)": -0.062, "W5Si3(s)": -0.034}}, {"dose": "H2", "gases_given_off_less_taken_up": {"HCl(g)": 3.9, "H2(g)": -2.3, "NH3(g)": 0.21, "SiCl2(g)": 0.0056}, "left_after_its_purge": {"N*": 7.1, "Cl*": 0.33, "Si*": 0.056}, "change_in_solids": {"WSi2(s)": -0.035}}]}, "simulated_window_up_to_400_°C": {"rev-vdW-DF2": "none", "r²SCAN+rVV10": "none", "optB88-vdW": "none", "RPBE": "none", "agreement": "No functional has one.", "rev-vdW-DF2, if every adsorbate crowds every other": "none", "rev-vdW-DF2, if the steps whose tops weren't found have no barrier": "none", "rev-vdW-DF2, if a metal atom can join or leave the film with one halogen, as at a kink": "none"}}